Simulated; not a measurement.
{"formula": "C6H6KLiO7", "space_group": "P-1", "property": "refractive index and optical absorption", "method": {"name": "r²SCAN+rVV10 by independent particles, moved to HSE06's gap, without excitons, local fields, phonons or spin–orbit coupling", "program": "dft", "known_error": "In our tests on 54 crystals with direct gaps over 1.2 eV, it missed the refractive index measured below the gap by 3% on average, while Abbe numbers were about a quarter too high, and absorption near the edge was often only half the measured."}, "notes": ["Local fields would lower the index and the absorption most for light polarised perpendicular to its layers. In our tests on four layered semiconductors, that index less the one within the layers was 0.2 to 0.6 too high, so a large birefringence may be half the real one, and a small one many times too small or of the wrong sign.", "The onsets share the error of HSE06's gap. In our tests on 19 crystals other than halides to which it gave over 6 eV, HSE06 missed the measured gap, mostly an edge of absorption, by 0.65 eV on average, and was usually too narrow.", "Coordinates of k are in the reciprocal axes of the conventional cell.", "The remaining notes are on the crystal's structure and ground state.", "The gap in r²SCAN+rVV10 is typically 20 to 30% too narrow, by our tests."], "structure": {"cell": {"a": 6.185, "b": 6.2, "c": 10.762, "alpha": 93.02, "beta": 103.65, "gamma": 98.66}, "sites": [["K", "2i", 0.2119, 0.295, 0.512], ["Li", "2i", 0.2675, 0.7979, 0.3712], ["H", "2i", 0.1387, 0.4776, 0.8074], ["H", "2i", 0.1667, 0.6949, 0.1306], ["H", "2i", 0.1806, 0.8361, 0.9277], ["H", "2i", 0.3324, 0.1531, 0.1303], ["H", "2i", 0.3902, 0.0366, 0.9007], ["H", "2i", 0.5135, 0.6645, 0.9487], ["C", "2i", 0.0686, 0.0526, 0.7903], ["C", "2i", 0.242, 0.9171, 0.8516], ["C", "2i", 0.3173, 0.7473, 0.7693], ["C", "2i", 0.3606, 0.4821, 0.1952], ["C", "2i", 0.359, 0.8417, 0.6462], ["C", "2i", 0.4613, 0.3006, 0.1457], ["O", "2i", 0.0174, 0.9672, 0.3282], ["O", "2i", 0.0259, 0.1897, 0.8695], ["O", "2i", 0.155, 0.5523, 0.7321], ["O", "2i", 0.264, 0.7349, 0.5399], ["O", "2i", 0.27, 0.5951, 0.1031], ["O", "2i", 0.355, 0.5166, 0.3079], ["O", "2i", 0.488, 0.0225, 0.6625]], "relaxed_in": "r²SCAN+rVV10", "starting_structure": "one from the Crystallography Open Database, whose cell is measured, but whose atoms' places may be assumed or poorly refined"}, "values": {"refractive_index_at_long_wavelengths": 1.6, "electronic_permittivity": 2.55, "refractive_index_at_589_nm": 1.61, "refractive_index_at_589_nm_by_polarisation": {"at 20° from a": 1.55, "at 21° from b": 1.6, "at 25° from c": 1.68}, "birefringence_at_long_wavelengths": 0.123, "birefringence_at_589_nm": 0.13, "abbe_number": 64, "onset_of_direct_absorption_at_1_per_μm_eV": 6.45, "onset_above_band_gap_eV": 0.17, "onset_of_direct_absorption_at_10_per_μm_eV": 7.57, "direct_absorption_at_589_nm_per_μm": 0, "efficiency_of_an_ideal_solar_cell_0.5_μm_thick_by_direct_absorption_percent": 0.0}, "ground_state": {"method": "r²SCAN+rVV10", "program": "dft", "energy_above_hull_meV_per_atom": 120, "magnetic_order": "none"}, "notes_on_the_results": {"notes": ["Every transition is moved up by 1.32 eV, which makes the least direct gap 6.32 eV, as in HSE06. The band gap in HSE06 is 6.29 eV, and without phonons nothing is absorbed between the two.", "The transition across r²SCAN+rVV10's least direct gap, at a point near k = (−0.52, 0.47, 0.14), is weak: its Kane energy 2|p|²/m is 0.02 eV, as a mean over polarisations. The first transition at that point whose mean Kane energy is 1 eV or more lies 1.87 eV higher.", "Some polarisation reaches 1 per μm at 6.36 eV, and at 6.74 eV all of them do, a spread of 0.37 eV. The first polarisation lies at 14° from b and the last at 45° from a, 64° apart.", "Up to 13 eV, the mean ε₂, smoothed, has peaks of 4.0 at 8.3 eV and 2.3 at 10.3 eV."]}, "run_times": {"this_property": ["HSE06 single point with band energies (42 atoms, 18 k-points, bands at 10 k-points): 35 s on 16 vCPUs (AMD EPYC).", "r²SCAN+rVV10 single point with independent-particle optics, 2 runs (42 atoms, 48 k-points): 26 s (1 k-point for the optics, 67 empty bands) and 4.6 min (99 empty bands) on 16 vCPUs (AMD EPYC).", "Together these used 90 vCPU-minutes."]}}